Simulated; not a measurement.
{"formula": "Pd7Pt3Cu2", "space_group": "P2/m", "property": "plasma frequency and Fermi velocity", "method": {"name": "r²SCAN", "program": "The DFT code and BoltzTraP2 26.3.1", "known_error": "In our tests on 28 metals, its plasma frequencies missed the measured ones by 13% in the median and were mostly too high, most of all in the magnets Fe and FeSn, at 1.7 and 2.6 times the measured."}, "notes": ["BoltzTraP2 interpolated the bands from 6768 irreducible k-points. The sums over the Fermi surface are at 300 K, without spin–orbit coupling. The plasma frequency is Drude's, unscreened. All electrons are taken to have one mean free path λ, which isn't calculated. Correlations that make electrons heavier are left out.", "These are the figures of the magnetic order that is given, and can change much with that order."], "caution": "The crystal's structure or ground state is in some doubt; see the notes after the results.", "values": {"plasma_frequency_eV": 4.58, "rms_fermi_velocity_1e5_m_per_s": 3.12, "resistivity_times_mean_free_path_1e-16_ohm_m2": 8.75, "lowest_plasma_frequency_eV": 3.53, "highest_plasma_frequency_eV": 5.83, "resistivity_times_mean_free_path_along_best_axis_1e-16_ohm_m2": 5.99, "resistivity_times_mean_free_path_along_worst_axis_1e-16_ohm_m2": 12.4, "spin_polarisation_of_current_percent": 16}, "structure": {"cell": {"a": 4.947, "b": 2.69, "c": 13.333, "beta": 95.91}, "sites": [["Pd", "1a", 0, 0, 0], ["Pd", "2m", 0.2729, 0, 0.8293], ["Pd", "2n", 0.2272, 0.5, 0.1719], ["Pd", "2n", 0.2502, 0.5, 0.5008], ["Pt", "1e", 0.5, 0.5, 0], ["Pt", "2m", 0.4614, 0, 0.3393], ["Cu", "2n", 0.0438, 0.5, 0.6718]], "relaxed_in": "r²SCAN", "starting_structure": "a calculated one from the Alexandria database"}, "ground_state": {"method": "r²SCAN", "program": "dft", "energy_above_hull_meV_per_atom": 94, "magnetic_order": "ferromagnetic", "kind_of_order_is_decided_in_this_method": false}, "notes_on_the_results": {"notes": ["The plasma frequency is 5.83 eV along b, 4.07 at 8° from a and 3.53 at 8° from the normal to the ab plane, with a root mean square of 4.58.", "The resistivity times λ is 5.99 × 10⁻¹⁶ Ω m² along b, 10.5 at 17° from a and 12.4 at 17° from the normal to the ab plane, with a harmonic mean of 8.75.", "The mean plasma frequency is 3.49 eV for the majority spin and 2.97 eV for the minority spin, which add in squares. In these sums the two spins have 0.43 and 0.79 states per eV and atom, with root-mean-square velocities of 4.01 and 2.50 × 10⁵ m/s. With one relaxation time, the current's spin polarisation is 16%, in favour of the majority spin.", "The remaining notes are on the crystal's structure and ground state.", "The magnetic order is undecided, since the lowest states are too close to rank with confidence. DFT often gives a metal weak moments that the real one lacks, so this one's may not be real.", "Spin–orbit coupling takes the ground state's largest spin moment from 0.25 to 0.04 μB."]}, "run_times": {"this_property": ["r²SCAN single point with band energies, 39 runs (12 atoms, 504 k-points, spin-polarised): from 44 s to 2.8 min (both of those: bands at 308 k-points) on 16 vCPUs (Intel Xeon), summing to 48 min.", "BoltzTraP2, band interpolation and Boltzmann transport, 4 runs (12 atoms): from 19 s (40 bands, 315 irreducible k-points) to 53 s (43 bands, 2,376 irreducible k-points) on 4 vCPUs (AMD EPYC), summing to 1.9 min.", "BoltzTraP2, band interpolation and Boltzmann transport (12 atoms, 43 bands, 6,768 irreducible k-points): 3.3 min on 32 vCPUs (AMD EPYC).", "Together these used 15 vCPU-hours."]}}